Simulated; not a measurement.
{"formula": "V3Pd", "space_group": "Pm-3n", "property": "magnetic moments under pressure", "method": {"name": "r²SCAN, from cells of slightly less and more volume with the shape and atoms relaxed, at 0 K", "program": "dft", "known_error": "In our tests of r²SCAN on three strongly magnetic metals, the net moment's fall with pressure was within 12% of the measured one in two of them, but three times too small in YFe₂, and in 29 crystals whose d ln m/d ln V was 1 or more, another meta-GGA found no magnetic order in half, and typically differed by a factor of two in the rest."}, "notes": ["The remaining notes are on the crystal's structure and ground state.", "r²SCAN can give a metal moments that are too large, or that the real one lacks, and can choose the wrong order."], "caution": "The crystal's structure or ground state is in some doubt; see the notes after the results.", "structure": {"cell": {"a": 4.799}, "sites": [["V", "6c", 0.25, 0, 0.5], ["Pd", "2a", 0, 0, 0]], "relaxed_in": "r²SCAN", "starting_structure": "a measured one from the Crystallography Open Database"}, "values": {"log_moment_slope_with_log_volume": 4.36, "hydrostatic_bulk_modulus_GPa": 183}, "ground_state": {"method": "r²SCAN", "program": "dft", "energy_above_hull_meV_per_atom": 4, "magnetic_order": "antiferromagnetic"}, "notes_on_the_results": {"notes": ["With 2% less and more volume (steps of 0.02 in ln V), and the shape and atoms relaxed, in the same magnetic order, the pressure changes by +3.85 and −3.48 GPa, which is a bulk modulus of 183 GPa.", "The integral of the spin density's size, which is 0.61 μB per atom, changes by −8.66% when squeezed and by +8.78% when stretched, so d ln m/d ln V is 4.36.", "The remaining notes are on the crystal's structure and ground state.", "Learned potentials relaxed some other structures of this formula and put them higher, and DFT didn't calculate them, so one may still be lower."]}, "run_times": {"this_property": ["r²SCAN relaxation in a fixed cell, 6 runs (8 atoms, 864 k-points, spin-polarised): from 89 s (1 step) to 4.3 min (4 steps) on 16 vCPUs, summing to 17 min."]}}